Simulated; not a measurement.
{"formula": "LiYPd2Ge2", "space_group": "P-3m1", "property": "relaxed structure and formation energy", "method": {"name": "r²SCAN", "program": "dft", "known_error": "On alloys and other crystals with few anions or none in our tests, it missed measured formation enthalpies by 0.05 eV per atom and volumes by 1.5% on average. Its competing phases and elements may have used any of our builds. Put on one zero, their energies agreed within 0.13 meV per atom in nine of ten, but about one magnetic run in fifty ended in another state."}, "notes": ["The hull is built from a list of measured and predicted phases of these elements, in the same method. Most of those were relaxed by a learned potential and then loosely by DFT, which in a few left the potential's cell as it was.", "In our tests the cohesive energies of 22 transition metals missed by 0.4 eV per atom on average, and a compound carries its elements' errors in proportion.", "The states at the Fermi level are averaged over about 0.1 eV.", "Our list of phases has no other structure of this formula, so none was compared."], "values": {"formation_energy_eV_per_atom": -0.794, "energy_above_hull_meV_per_atom": 12, "cohesive_energy_eV_per_atom": 4.4, "band_gap_eV": 0.0, "states_at_fermi_level_per_eV_per_atom": 0.44, "unenhanced_sommerfeld_coefficient_mJ_per_K2_per_mol_of_atoms": 1.04, "density_g_per_cm3": 7.26, "volume_Å3_per_atom": 17.32, "magnetic_order": "none", "dimensions_of_bonding": 3, "is_polar": false, "nearest_neighbours_Å": {"Pd–Ge": 2.5, "Li–Pd": 2.66, "Y–Ge": 3.04}, "neighbours": {"Li": "6 Pd at 2.66 Å, 6 Ge at 2.89 Å and 2 Y at 3.33 Å", "Y": "6 Ge at 3.04 Å, 2 Li at 3.33 Å and 6 Pd at 3.36 Å", "Pd": "4 Ge (3 at 2.50 and 1 at 2.55 Å), 3 Li at 2.66 Å, 3 Pd at 3.19 Å and 3 Y at 3.36 Å", "Ge": "4 Pd (3 at 2.50 and 1 at 2.55 Å), 3 Li at 2.89 Å and 3 Y at 3.04 Å"}, "shortest_distances_of_other_pairs_Å": {"Ge–Ge": 3.92}, "lowest_mixture_of_other_formulas": [{"formula": "Y3Pd4Ge4", "space_group": "Immm", "share_of_atoms": 0.611, "formation_energy_eV_per_atom": -0.957, "structure_is_by_analogy": true}, {"formula": "Li3Pd2Ge2", "space_group": "R-3m", "share_of_atoms": 0.389, "formation_energy_eV_per_atom": -0.568, "structure_is_from": "Alexandria"}], "energy_above_that_mixture_meV_per_atom": 12}, "structure": {"cell": {"a": 4.244, "c": 6.661}, "sites": [["Li", "1a", 0, 0, 0], ["Y", "1b", 0, 0, 0.5], ["Pd", "2d", "1/3", "2/3", 0.1538], ["Ge", "2d", "1/3", "2/3", 0.7703]], "relaxed_in": "r²SCAN", "before_relaxation": {"source": "a calculated one from the Alexandria database", "space_group": "P-3m1", "cell": {"a": 4.295, "c": 6.608}, "sites": [["Li", "1a", 0, 0, 0], ["Y", "1b", 0, 0, 0.5], ["Pd", "2d", "1/3", "2/3", 0.1609], ["Ge", "2d", "1/3", "2/3", 0.7683]]}}, "notes_on_the_results": {"notes": ["DFT reaches this structure both by itself and after a learned potential has taken the relaxation's first steps. No distortion of lower symmetry was looked for, except any that an order of spins or orbitals brings, so the crystal may be unstable against one.", "The formation energy is relative to bcc Li, hcp Y (ferromagnetic in r²SCAN, unlike the real metal; the moments lower that metal by about 40 meV per Y atom), fcc Pd (ferromagnetic in r²SCAN, unlike the real metal; the moments lower that metal by about 10 meV per Pd atom) and diamond Ge.", "No lower state came from starting with parallel or opposed spins."]}, "run_times": {"relaxation_and_ground_state": ["The learned potential PET-MAD, first guess at the structure, which DFT may not use (6 atoms): 8 s on 4 vCPUs (Intel Xeon).", "r²SCAN single point, 12 runs: from 6 s (6 atoms, 108 k-points, spin-polarised) to 21 s (6 atoms, 450 k-points, spin-polarised, light settings) on 4 vCPUs (Intel Xeon), summing to 2.5 min.", "r²SCAN single point, 2 runs (12 atoms, 288 k-points, spin-polarised, light settings): 20 to 25 s each on 16 vCPUs (Intel Xeon).", "r²SCAN relaxation, 2 runs (6 atoms): 9 s (196 k-points, 6 steps) and 15 s (450 k-points, 7 steps) on 4 vCPUs (Intel Xeon).", "r²SCAN single point with band energies (6 atoms, 450 k-points, bands at 231 k-points): 30 s on 4 vCPUs (Intel Xeon).", "Together these used 26 vCPU-minutes."]}}